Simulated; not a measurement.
{"step": "CH3N* → CH3* + N*", "face": "W(110)", "about": "Part of a network of reactions for the thermal atomic layer deposition of W on itself. The slab was cut from the crystal at rev-vdW-DF2's lattice (a = 3.172 Å), and is 6.7 Å thick, with its lowest 50% of atoms held. In rev-vdW-DF2's tests of this slab with Cl, CO and an adatom, a finer k-mesh than the energies' moved an energy of adsorption by up to 0.04 eV (2.1%), a wider cell (where the site was the same) by 0.010 eV (0.5%), and more held layers by 0.02 eV (0.8%), where the percentages are of those energies' mean size.", "method": "Plane-wave PAW DFT in our DFT code. rev-vdW-DF2 made the structures and vibrations, from starts that learned potentials proposed, and r²SCAN+rVV10, optB88-vdW and RPBE are single points on those structures. optB88-vdW is close kin to rev-vdW-DF2, so their agreement shows little, and RPBE has no dispersion, so it binds large fragments too weakly. A star marks what is adsorbed. Each fragment is alone in its cell on a clean face, where a film that grows is crowded and rough. Energies are electronic, with no zero-point energy unless they say so. The slab is W64, with its lowest 32 atoms held, in a cell of 1.14 nm² by 22.5 Å, with a dipole correction. Its k-mesh is 3×3 for structures and 3×3 for energies, which are extrapolated from a Gaussian smearing of 0.2 eV. Each energy had a search for lower electronic states. rev-vdW-DF2's also tested for a magnet, and the other methods have spin only where it found one. Wavenumbers are with the slab held still, so by the reduced mass the stretch of a bond to one of its atoms is too low, by up to about half where that atom is much the lighter. Reactants and products are each at their lowest found, and apart, from runs that aren't among those timed here. Atoms count as bonded within 1.22 times the sum of their covalent radii plus 0.1 Å, and hollows of different stacking aren't told apart.", "search": "The learned potential PET-MAD began 18 scans and 40 guesses with the bonds half made, and refined the lowest, which it also tried at 24 other places. Another learned potential climbed from 32 copies of the lowest tops. DFT tried 3 of the lowest paths, and a lower one may exist. Moves between sites and conformers are taken to be faster than the step. One calculator jumped between all these structures, which is the likely cause of any warning on its trajectory's energy.", "known_errors": ["Against 15 barriers of small molecules on Ru, Rh, Ir and NiAl, derived from measurements (three are those of functionals that match molecular beams, one of them RPBE), the mean absolute error was 0.41 eV (46% of the mean size) in rev-vdW-DF2, 0.50 (55%) in r²SCAN+rVV10, 0.35 (39%) in optB88-vdW and 0.16 (18%) in RPBE. On average rev-vdW-DF2 put the 7 from the gas 0.56 eV (77%) too low, the 5 splittings on the surface 0.29 eV (31%) too low and the 3 recombinations 0.28 eV (22%) too high. In rev-vdW-DF2, 29 differences between them of over 0.2 eV (0.87 on average) were 58% off, and 86% had the right sign. So rev-vdW-DF2 missed our pass mark (0.2 eV and 25%, with differences under 50% off and 85% right in sign). RPBE met it. Trends between faces are barely tested. No measured case had a halogen, a precursor or a large ligand, or was on Mo or a silicide.", "A random 162 steps were searched again on PET-MAD alone, about three times as hard and from another seed. In rev-vdW-DF2 its top was over 0.1 eV lower (about 14% of a typical barrier) in 24, and that much higher in 11. Only 10 of the lower ones were converged saddles that lead to the products, and those were at most 0.5 eV lower.", "As a test of the program alone, VASP made r²SCAN+rVV10 single points on the same structures for 1099 steps of smaller fragments without spin. Its barriers differed from our DFT code's by a mean 0.004 eV (0.6% of their mean size), and by at most 0.03."], "outcome": "The top is a saddle that was converged on DFT's forces, with a negative curvature along its mode. DFT relaxations from its two sides gave the structures before and after it. Those could stop at 0.05 eV/Å, so either may be a shelf and no true minimum.", "top_above_the_reactants_eV": {"rev-vdW-DF2": 1.59, "r²SCAN+rVV10": 1.67, "optB88-vdW": 1.6, "RPBE": 1.63, "range": "0.08 eV, 5% of their mean size (0.08 eV without RPBE)"}, "reaction_energy_eV": {"rev-vdW-DF2": -0.51, "r²SCAN+rVV10": -0.75, "optB88-vdW": -0.43, "RPBE": -0.41, "range": "0.34 eV, 65% of their mean size (0.32 eV without RPBE)", "signs": "agree"}, "rates": {"about": "By transition-state theory, at kT/h over the highest in free energy of the top and the two sides, with no tunnelling, diffusion or count of equivalent paths. Where two fragments meet, a constant is per site, and is to be multiplied by both coverages. The adsorbate's atoms vibrate harmonically on a rigid slab, with imaginary modes and those under 50 cm⁻¹ raised to that, which understates the entropy of what is loosely bound.", "°C": [200, 300, 400], "forward": {"rev-vdW-DF2_zero_point_change_to_the_top_eV": -0.12, "rev-vdW-DF2_prefactor_over_the_top_at_300_°C_per_s": "1.2e+13", "log10_rate_constant_per_s": {"rev-vdW-DF2": [-2.7, 0.1, 2.1], "r²SCAN+rVV10": [-3.5, -0.5, 1.6], "optB88-vdW": [-2.7, 0.1, 2.1], "RPBE": [-3.1, -0.2, 1.9], "range": [0.8, 0.6, 0.5], "range_without_RPBE": [0.8, 0.6, 0.5]}}, "backward": {"rev-vdW-DF2_zero_point_change_to_the_top_eV": 0.02, "rev-vdW-DF2_prefactor_over_the_top_at_300_°C_per_s": "4.0e+13", "log10_rate_constant_per_s": {"rev-vdW-DF2": [-9.1, -5.1, -2.3], "r²SCAN+rVV10": [-12.4, -7.8, -4.6], "optB88-vdW": [-8.2, -4.4, -1.7], "RPBE": [-8.4, -4.5, -1.8], "range": [4.2, 3.4, 2.9], "range_without_RPBE": [4.2, 3.4, 2.9]}}}, "in_rev-vdW-DF2": {"apart": {"CH3N*": "N to 3 W", "CH3*": "C to 3 W", "N*": "N to 3 W"}, "along_the_path": {"before": {"eV_against_the_top_on_the_structures_mesh": -1.58, "parting_C1–N5_Å": 1.47, "bonded": "N to 3 W"}, "top": {"eV_against_the_top_on_the_structures_mesh": 0.0, "parting_C1–N5_Å": 2.04, "bonded": "C to 1 W; N to 3 W"}, "after": {"eV_against_the_top_on_the_structures_mesh": -1.91, "parting_C1–N5_Å": 2.89, "bonded": "C to 3 W; N to 3 W"}}, "at_the_top": {"bonds_to_the_slab_Å": {"C1–W(s)": [2.43], "N5–W(s)": [2.0, 2.0, 2.09]}, "own_bonds_Å": {"C1–H2": 1.09, "C1–H3": 1.11, "C1–H4": 1.09}, "bader_charge_e": -1.19, "bader_charges_e": {"C1": -0.16, "H2": 0.05, "H3": 0.04, "H4": 0.06, "N5": -1.17}, "work_function_eV": {"clean": 5.02, "with_it": 4.76}, "d_band_centre_of_the_bonded_atoms_when_clean_eV": 0.0, "largest_move_of_a_slab_atom_Å": 0.12, "wavenumbers_cm-1": "628i 84 147 211 274 404 485 648 740 1073 1322 1373 2822 3051 3131", "structure_Å": "C1 0.00 0.00 2.53; H2 1.00 0.17 2.94; H3 -0.22 -1.08 2.42; H4 -0.80 0.52 3.06; N5 0.14 1.52 1.18; W(s) -0.21 -0.25 0.12; W(s) 1.61 2.30 0.07; W(s) -1.25 2.39 0.03"}}, "run_times": ["a search for a fragment's poses with the learned potential PET-MAD (69 atoms): 150 s on 16 vCPUs (AMD EPYC).", "a search for a step's saddles with the learned potential PET-MAD (69 atoms): 822 s on 16 vCPUs (AMD EPYC).", "rev-vdW-DF2 search for a saddle and its ends in our DFT code, with the learned potential PET-MAD choosing the steps, 2 runs (69 atoms): 847 to 1,049 s each on 16 vCPUs (AMD EPYC).", "rev-vdW-DF2 relaxation of a slab in our DFT code (64 atoms): 78 s on 16 vCPUs (Intel Xeon).", "rev-vdW-DF2 single point on a slab in our DFT code, with a search for lower electronic states, 3 runs (64 to 69 atoms): 35 to 1,114 s each on 16 vCPUs (AMD EPYC, Intel Xeon).", "r²SCAN+rVV10 single point on a slab in our DFT code, with a search for lower electronic states, 2 runs (64 to 69 atoms): 196 to 307 s each on 16 vCPUs (Intel Xeon).", "optB88-vdW single point on a slab in our DFT code, with a search for lower electronic states, 2 runs (64 to 69 atoms): 62 to 75 s each on 16 vCPUs (AMD EPYC).", "RPBE single point on a slab in our DFT code, with a search for lower electronic states, 2 runs (64 to 69 atoms): 36 to 74 s each on 16 vCPUs (AMD EPYC, Intel Xeon).", "searches for saddles and their ends with a learned potential, and not DFT (69 atoms): 22 s on one shared H100.", "rev-vdW-DF2 force constants of an adsorbate by finite differences in our DFT code (69 atoms): 1,261 s on 16 vCPUs (Intel Xeon)."]}